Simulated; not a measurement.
{"formula": "KSn2Cl5", "space_group": "I4/mcm", "property": "band gap", "method": {"name": "HSE06, without phonons or spin–orbit coupling, but for the values that name the coupling", "program": "dft", "known_error": "In our tests on 31 oxides and halides of Zn, Cd, Ga, In, Ge, Sn or Sb, HSE06's gap was nearly always narrower than the measured one, by 0.55 eV on average."}, "notes": ["HSE06's band edges were sought on its k-mesh, at points where the ground state's bands lie at or near their edges, and where its own levels pointed to a narrower gap. So a place that symmetry doesn't fix is usually taken from those bands, and is only rough.", "The change that spin–orbit coupling makes to the gap is from HSE06 made self-consistent with it.", "Coordinates of k are in the reciprocal axes of the conventional cell."], "values": {"band_gap_eV": 3.74, "gap_type": "indirect", "valence_top_at": "near k = (0.31, 0.31, 1)", "conduction_bottom_at": "zone-boundary point k = (0, 0, 1)", "least_direct_gap_eV": 3.84, "least_direct_gap_at": "zone-boundary point k = (0, 0, 1)", "band_gap_with_spin_orbit_eV": 3.68, "least_direct_gap_with_spin_orbit_eV": 3.77}, "structure": {"cell": {"a": 7.92, "c": 13.712}, "sites": [["K", "4a", 0, 0, 0.25], ["Sn", "8h", 0.1723, 0.6723, 0], ["Cl", "4c", 0, 0, 0], ["Cl", "16l", 0.168, 0.668, 0.3626]], "relaxed_in": "r²SCAN+rVV10", "starting_structure": "a calculated one from the Materials Project"}, "ground_state": {"method": "r²SCAN+rVV10", "program": "dft", "energy_above_hull_meV_per_atom": 0, "band_gap_eV": 3.16, "band_gap_with_spin_orbit_eV": 3.1, "magnetic_order": "none"}, "run_times": {"this_property": ["HSE06 single point with band energies, 2 runs (16 atoms, 16 k-points): 20 s (bands at 1 k-point) and 34 s (bands at 3 k-points) on 16 vCPUs (AMD EPYC).", "HSE06+SOC single point with band energies (16 atoms, 16 k-points, bands at 1 k-point): 1.7 min on 32 vCPUs (AMD EPYC).", "Together these used 68 vCPU-minutes."]}}